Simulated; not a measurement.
{"formula": "Ba2ZrSe2S2", "space_group": "I4/mmm", "property": "relaxed structure and formation energy", "method": {"name": "r²SCAN+rVV10", "program": "dft", "known_error": "On compounds with a large volume per atom in our tests, it missed measured formation enthalpies by 0.06 eV per atom and volumes by 1.7% on average. Its competing phases and elements may have used one too. Put on one zero, their energies agreed within 0.13 meV per atom in nine of ten, but about one magnetic run in fifty ended in another state."}, "notes": ["A learned potential took the relaxation's first steps, and DFT finished it. No distortion of lower symmetry was looked for, except any that an order of spins or orbitals brings, so the crystal may be unstable against one.", "The hull is built from a list of measured and predicted phases of these elements, in the same method. Most of those were relaxed by a learned potential and then loosely by DFT, which in a few left the potential's cell as it was.", "In our tests the cohesive energies of 22 transition metals missed by 0.4 eV per atom on average, and a compound carries its elements' errors in proportion.", "The formation energy is relative to bcc Ba, ω-Zr (lower in r²SCAN+rVV10 than its usual form), trigonal Se and orthorhombic S₈.", "Our list of phases has no other structure of this formula, so none was compared."], "caution": "Some of these results are doubtful; see the notes after them.", "values": {"formation_energy_eV_per_atom": -2.215, "energy_above_hull_meV_per_atom": 0, "cohesive_energy_eV_per_atom": 5.36, "band_gap_eV": 0.73, "gap_is_direct": true, "least_direct_gap_eV": 0.73, "density_g_per_cm3": 4.82, "volume_Å3_per_atom": 28.93, "magnetic_order": "none", "dimensions_of_bonding": 3, "is_polar": false, "nearest_neighbours_Å": {"Zr–S": 2.49, "Zr–Se": 2.71, "Ba–Se": 3.21}, "neighbours": {"Ba": "5 Se (1 at 3.21 and 4 at 3.54 Å) and 4 S at 3.37 Å", "Zr": "4 S at 2.49 Å and 2 Se at 2.71 Å [ZrS₄Se₂ octahedron]", "Se": "1 Zr at 2.71 Å and 5 Ba (1 at 3.21 and 4 at 3.54 Å)", "S": "2 Zr at 2.49 Å (180° apart) and 4 Ba at 3.37 Å"}, "lowest_mixture_of_other_formulas": [{"formula": "Ba4ZrSe6", "space_group": "R-3c", "share_of_atoms": 0.524, "formation_energy_eV_per_atom": -2.215, "structure_is_by_analogy": true}, {"formula": "BaZrS3", "space_group": "Pnma", "share_of_atoms": 0.476, "formation_energy_eV_per_atom": -2.162, "structure_is_from": "the Materials Project"}], "energy_above_that_mixture_meV_per_atom": -25}, "structure": {"cell": {"a": 4.973, "c": 16.377}, "sites": [["Ba", "4e", 0, 0, 0.3614], ["Zr", "2a", 0, 0, 0], ["Se", "4e", 0, 0, 0.1654], ["S", "4c", 0, 0.5, 0]], "relaxed_in": "r²SCAN+rVV10", "before_relaxation": {"source": "a calculated one, made by putting other elements into a structure from the Materials Project or the Crystallography Open Database and relaxing it with the learned potential PET-OMat", "space_group": "I4/mmm", "cell": {"a": 5.018, "c": 16.508}, "sites": [["Ba", "4e", 0, 0, 0.3622], ["Zr", "2a", 0, 0, 0], ["Se", "4e", 0, 0, 0.1647], ["S", "4c", 0, 0.5, 0]]}}, "notes_on_the_results": {"notes": ["Through its 5 Se and 4 S, Ba shares faces with 5 Ba and 4 Zr, edges with 4 Ba, and corners with 8 Ba and 1 Zr. Through its 2 Se and 4 S, Zr shares faces with 8 Ba, and corners with 2 Ba and 4 Zr (Zr–S–Zr 180°).", "The relaxed crystal is itself among the listed phases, one from Alexandria.", "No moments survive from a start with parallel spins.", "The band gap is direct, at Γ.", "At its size, the gap in r²SCAN+rVV10 is typically 20 to 40% too narrow, by our tests, and can be under half the real one."]}, "run_times": {"relaxation_and_ground_state": ["The learned potential PET-MAD, first guess at the structure, which DFT may not use (7 atoms): 14 s on 4 vCPUs (AMD EPYC).", "r²SCAN+rVV10 single point, 3 runs (7 atoms): from 8 s (243 k-points) to 11 s (256 k-points) on 4 vCPUs (AMD EPYC), summing to 28 s.", "r²SCAN+rVV10 relaxation (7 atoms, 100 k-points, 6 steps): 15 s on 4 vCPUs (AMD EPYC).", "r²SCAN+rVV10 single point with band energies, 2 runs (7 atoms, 147 k-points): 6 s (bands at 7 k-points) and 12 s (bands at 65 k-points) on 4 vCPUs (AMD EPYC).", "Together these used 5.0 vCPU-minutes."]}}